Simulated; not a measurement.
{"formula": "RuIr", "space_group": "Pmmn", "property": "Bader charges", "method": {"name": "r²SCAN, with Bader's analysis of the density", "program": "our DFT code", "known_error": "In our tests on over 100 crystals, our DFT code's and VASP's mean charges of an element differed by 0.01 e in the median, and by about 0.3 e at most, in perchlorates, where our DFT code's match a calculation with all the electrons."}, "notes": ["A Bader charge is not an oxidation state: in a salt it's usually smaller, and in an alloy it also counts how the atoms share the space.", "Our own script averages the atoms' charges, and gives any maximum of the density on a bond between two like atoms of a non-metal or metalloid to those atoms.", "Electrons between the atoms, as in an electride, count as an atom's unless the density has a maximum there.", "The values leave out spin–orbit coupling."], "values": {"mean_charges_e": {"Ru": 0.19, "Ir": -0.19}, "mean_basin_volumes_Å3": {"Ru": 13.0, "Ir": 14.7}}, "structure": {"origin_choice": 2, "cell": {"a": 2.723, "b": 4.315, "c": 4.716}, "sites": [["Ru", "2a", 0.25, 0.25, 0.0822], ["Ir", "2b", 0.25, 0.75, 0.4147]], "relaxed_in": "r²SCAN", "starting_structure": "a calculated one from the Alexandria database"}, "ground_state": {"method": "r²SCAN", "program": "our DFT code", "energy_above_hull_meV_per_atom": 21, "magnetic_order": "none"}, "notes_on_the_results": {"notes": ["The remaining notes are on the crystal's structure and ground state.", "The crystal lies 21 meV per atom above another structure of this formula, one from our own calculations in space group Pmma."]}, "run_times": {"this_property": ["Our DFT code, r²SCAN single point with Bader charges (4 atoms, 3,740 k-points): 50 s on 4 vCPUs (Intel Xeon)."]}}